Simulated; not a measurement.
{"series": "Responses to fields and strains: AlN with n Mg on cation sites and n Hf on cation sites, in a cell of 48 formula units, with the dopants filling adjacent basal planes in turn, stress-free", "what_changes": "the number n", "about": "These values are gathered from the members' own records, and the series may have further members that aren't given here. A pair of members is compared in the methods that have both. The methods disagree on it if two put it in opposite orders, each by more than any stated margin, and it's otherwise too close to tell if one is within that margin. Signs are counted likewise. A percentage is null where the mean size is within the margin. Agreement between methods doesn't show that they're right.", "quantities": [{"quantity": "the wurtzite phase's static permittivity along c", "methods_and_checks": ["DFT, for one domain at 0 K, from structures that the learned potential PET-MAD proposed. Each functional has its own relaxations. Against measurements, the static permittivity of stress-free cells in r²SCAN+rVV10 had errors of −35 to +15% (9 values) in AlN and its alloys."], "members": [{"member": "n = 0 (Al48N48)", "r²SCAN+rVV10": 9.15, "r²SCAN": 9.17, "PBEsol": 9.79, "LDA": 9.53, "HSE06": 9.15}, {"member": "n = 6 (Al36Mg6Hf6N48)", "r²SCAN+rVV10": 9.68, "r²SCAN": 9.7, "PBEsol": 10.42, "LDA": 10.18, "HSE06": 9.62}, {"member": "n = 12 (Al24Mg12Hf12N48)", "r²SCAN+rVV10": 10.38, "r²SCAN": 10.4, "PBEsol": 11.17, "LDA": 10.94, "HSE06": 10.33}], "agreement": {"margin": 0.05, "all methods": {"on_each_member's_sign": {"agree": 3, "disagree": 0}, "on_each_pair's_order": {"agree": 3, "disagree": 0}}, "r²SCAN against r²SCAN+rVV10": {"on_each_member's_sign": {"agree": 3, "disagree": 0}, "on_each_pair's_order": {"agree": 3, "disagree": 0}, "mean_difference": 0.02, "mean_absolute_difference_as_percent_of_the_mean_size": 0.2, "mean_absolute_difference_in_changes_between_members_as_percent_of_their_mean_size": 0.0}, "PBEsol against r²SCAN+rVV10": {"on_each_member's_sign": {"agree": 3, "disagree": 0}, "on_each_pair's_order": {"agree": 3, "disagree": 0}, "mean_difference": 0.723, "mean_absolute_difference_as_percent_of_the_mean_size": 7.4, "mean_absolute_difference_in_changes_between_members_as_percent_of_their_mean_size": 12.2}, "LDA against r²SCAN+rVV10": {"on_each_member's_sign": {"agree": 3, "disagree": 0}, "on_each_pair's_order": {"agree": 3, "disagree": 0}, "mean_difference": 0.48, "mean_absolute_difference_as_percent_of_the_mean_size": 4.9, "mean_absolute_difference_in_changes_between_members_as_percent_of_their_mean_size": 14.6}, "HSE06 against r²SCAN+rVV10": {"on_each_member's_sign": {"agree": 3, "disagree": 0}, "on_each_pair's_order": {"agree": 3, "disagree": 0}, "mean_difference": -0.0367, "mean_absolute_difference_as_percent_of_the_mean_size": 0.4, "mean_absolute_difference_in_changes_between_members_as_percent_of_their_mean_size": 4.9}}}, {"quantity": "the wurtzite phase's e33, in C/m²", "methods_and_checks": ["DFT, for one domain at 0 K, from structures that the learned potential PET-MAD proposed. Each functional has its own relaxations. Against measurements, the constants e of stress-free cells in r²SCAN+rVV10 had errors of −13 to +24% (14 values) in AlN and its alloys."], "members": [{"member": "n = 0 (Al48N48)", "r²SCAN+rVV10": 1.51, "r²SCAN": 1.46, "PBEsol": 1.59, "LDA": 1.64, "HSE06": 1.53}, {"member": "n = 6 (Al36Mg6Hf6N48)", "r²SCAN+rVV10": 1.32, "r²SCAN": 1.26, "PBEsol": 1.38, "LDA": 1.44, "HSE06": 1.32}, {"member": "n = 12 (Al24Mg12Hf12N48)", "r²SCAN+rVV10": 1.5, "r²SCAN": 1.43, "PBEsol": 1.55, "LDA": 1.62, "HSE06": 1.51}], "agreement": {"margin": 0.015, "all methods": {"on_each_member's_sign": {"agree": 3, "disagree": 0}, "on_each_pair's_order": {"agree": 2, "disagree": 0, "too_close_to_tell": 1}}, "r²SCAN against r²SCAN+rVV10": {"on_each_member's_sign": {"agree": 3, "disagree": 0}, "on_each_pair's_order": {"agree": 2, "disagree": 0, "too_close_to_tell": 1}, "mean_difference": -0.06, "mean_absolute_difference_as_percent_of_the_mean_size": 4.2, "mean_absolute_difference_in_changes_between_members_as_percent_of_their_mean_size": 10.5}, "PBEsol against r²SCAN+rVV10": {"on_each_member's_sign": {"agree": 3, "disagree": 0}, "on_each_pair's_order": {"agree": 2, "disagree": 0, "too_close_to_tell": 1}, "mean_difference": 0.0633, "mean_absolute_difference_as_percent_of_the_mean_size": 4.4, "mean_absolute_difference_in_changes_between_members_as_percent_of_their_mean_size": 15.8}, "LDA against r²SCAN+rVV10": {"on_each_member's_sign": {"agree": 3, "disagree": 0}, "on_each_pair's_order": {"agree": 2, "disagree": 0, "too_close_to_tell": 1}, "mean_difference": 0.123, "mean_absolute_difference_as_percent_of_the_mean_size": 8.5, "mean_absolute_difference_in_changes_between_members_as_percent_of_their_mean_size": 5.3}, "HSE06 against r²SCAN+rVV10": {"on_each_member's_sign": {"agree": 3, "disagree": 0}, "on_each_pair's_order": {"agree": 2, "disagree": 0, "too_close_to_tell": 1}, "mean_difference": 0.01, "mean_absolute_difference_as_percent_of_the_mean_size": 0.7, "mean_absolute_difference_in_changes_between_members_as_percent_of_their_mean_size": 10.5}}}, {"quantity": "the wurtzite phase's d33 with its plane clamped, in pm/V", "methods_and_checks": ["DFT, for one domain at 0 K, from structures that the learned potential PET-MAD proposed. Each functional has its own relaxations. Against measurements, the constants d of stress-free cells in r²SCAN+rVV10 had errors of −22 to +28% (9 values) in AlN and its alloys."], "members": [{"member": "n = 0 (Al48N48)", "r²SCAN+rVV10": 3.92, "r²SCAN": 3.81, "PBEsol": 4.48, "LDA": 4.43, "HSE06": 4.02}, {"member": "n = 6 (Al36Mg6Hf6N48)", "r²SCAN+rVV10": 4.1, "r²SCAN": 3.95, "PBEsol": 4.67, "LDA": 4.65, "HSE06": 4.17}, {"member": "n = 12 (Al24Mg12Hf12N48)", "r²SCAN+rVV10": 6.2, "r²SCAN": 5.86, "PBEsol": 6.95, "LDA": 6.99, "HSE06": 6.34}], "agreement": {"margin": 0.05, "all methods": {"on_each_member's_sign": {"agree": 3, "disagree": 0}, "on_each_pair's_order": {"agree": 3, "disagree": 0}}, "r²SCAN against r²SCAN+rVV10": {"on_each_member's_sign": {"agree": 3, "disagree": 0}, "on_each_pair's_order": {"agree": 3, "disagree": 0}, "mean_difference": -0.2, "mean_absolute_difference_as_percent_of_the_mean_size": 4.2, "mean_absolute_difference_in_changes_between_members_as_percent_of_their_mean_size": 10.1}, "PBEsol against r²SCAN+rVV10": {"on_each_member's_sign": {"agree": 3, "disagree": 0}, "on_each_pair's_order": {"agree": 3, "disagree": 0}, "mean_difference": 0.627, "mean_absolute_difference_as_percent_of_the_mean_size": 13.2, "mean_absolute_difference_in_changes_between_members_as_percent_of_their_mean_size": 8.3}, "LDA against r²SCAN+rVV10": {"on_each_member's_sign": {"agree": 3, "disagree": 0}, "on_each_pair's_order": {"agree": 3, "disagree": 0}, "mean_difference": 0.617, "mean_absolute_difference_as_percent_of_the_mean_size": 13.0, "mean_absolute_difference_in_changes_between_members_as_percent_of_their_mean_size": 12.3}, "HSE06 against r²SCAN+rVV10": {"on_each_member's_sign": {"agree": 3, "disagree": 0}, "on_each_pair's_order": {"agree": 3, "disagree": 0}, "mean_difference": 0.103, "mean_absolute_difference_as_percent_of_the_mean_size": 2.2, "mean_absolute_difference_in_changes_between_members_as_percent_of_their_mean_size": 3.1}}}, {"quantity": "the wurtzite phase's thickness coupling kt², in %", "methods_and_checks": ["DFT, for one domain at 0 K, from structures that the learned potential PET-MAD proposed. Each functional has its own relaxations. Against measurements, the coupling of stress-free cells in r²SCAN+rVV10 had errors of −4 to +94% (7 values) in AlN and its alloys."], "members": [{"member": "n = 0 (Al48N48)", "r²SCAN+rVV10": 6.8, "r²SCAN": 6.4, "PBEsol": 7.6, "LDA": 7.9, "HSE06": 7.1}, {"member": "n = 6 (Al36Mg6Hf6N48)", "r²SCAN+rVV10": 5.9, "r²SCAN": 5.5, "PBEsol": 6.5, "LDA": 6.9, "HSE06": 6.1}, {"member": "n = 12 (Al24Mg12Hf12N48)", "r²SCAN+rVV10": 9.2, "r²SCAN": 8.3, "PBEsol": 9.8, "LDA": 10.5, "HSE06": 9.5}], "agreement": {"margin": 0.15, "all methods": {"on_each_member's_sign": {"agree": 3, "disagree": 0}, "on_each_pair's_order": {"agree": 3, "disagree": 0}}, "r²SCAN against r²SCAN+rVV10": {"on_each_member's_sign": {"agree": 3, "disagree": 0}, "on_each_pair's_order": {"agree": 3, "disagree": 0}, "mean_difference": -0.567, "mean_absolute_difference_as_percent_of_the_mean_size": 7.8, "mean_absolute_difference_in_changes_between_members_as_percent_of_their_mean_size": 15.2}, "PBEsol against r²SCAN+rVV10": {"on_each_member's_sign": {"agree": 3, "disagree": 0}, "on_each_pair's_order": {"agree": 3, "disagree": 0}, "mean_difference": 0.667, "mean_absolute_difference_as_percent_of_the_mean_size": 9.1, "mean_absolute_difference_in_changes_between_members_as_percent_of_their_mean_size": 6.1}, "LDA against r²SCAN+rVV10": {"on_each_member's_sign": {"agree": 3, "disagree": 0}, "on_each_pair's_order": {"agree": 3, "disagree": 0}, "mean_difference": 1.13, "mean_absolute_difference_as_percent_of_the_mean_size": 15.5, "mean_absolute_difference_in_changes_between_members_as_percent_of_their_mean_size": 9.1}, "HSE06 against r²SCAN+rVV10": {"on_each_member's_sign": {"agree": 3, "disagree": 0}, "on_each_pair's_order": {"agree": 3, "disagree": 0}, "mean_difference": 0.267, "mean_absolute_difference_as_percent_of_the_mean_size": 3.7, "mean_absolute_difference_in_changes_between_members_as_percent_of_their_mean_size": 3.0}}}, {"quantity": "the wurtzite phase's C33, in GPa", "methods_and_checks": ["DFT, for one domain at 0 K, from structures that the learned potential PET-MAD proposed. Each functional has its own relaxations. Against measurements, the stiffness of stress-free cells in r²SCAN+rVV10 had errors of −16 to +14% (19 values) in AlN and its alloys."], "members": [{"member": "n = 0 (Al48N48)", "r²SCAN+rVV10": 384.0, "r²SCAN": 384.0, "PBEsol": 354.0, "LDA": 371.0, "HSE06": 381.0}, {"member": "n = 6 (Al36Mg6Hf6N48)", "r²SCAN+rVV10": 321.0, "r²SCAN": 320.0, "PBEsol": 295.0, "LDA": 309.0, "HSE06": 317.0}, {"member": "n = 12 (Al24Mg12Hf12N48)", "r²SCAN+rVV10": 242.0, "r²SCAN": 244.0, "PBEsol": 223.0, "LDA": 232.0, "HSE06": 238.0}], "agreement": {"margin": 1.5, "all methods": {"on_each_member's_sign": {"agree": 3, "disagree": 0}, "on_each_pair's_order": {"agree": 3, "disagree": 0}}, "r²SCAN against r²SCAN+rVV10": {"on_each_member's_sign": {"agree": 3, "disagree": 0}, "on_each_pair's_order": {"agree": 3, "disagree": 0}, "mean_difference": 0.333, "mean_absolute_difference_as_percent_of_the_mean_size": 0.3, "mean_absolute_difference_in_changes_between_members_as_percent_of_their_mean_size": 2.1}, "PBEsol against r²SCAN+rVV10": {"on_each_member's_sign": {"agree": 3, "disagree": 0}, "on_each_pair's_order": {"agree": 3, "disagree": 0}, "mean_difference": -25.0, "mean_absolute_difference_as_percent_of_the_mean_size": 7.9, "mean_absolute_difference_in_changes_between_members_as_percent_of_their_mean_size": 7.7}, "LDA against r²SCAN+rVV10": {"on_each_member's_sign": {"agree": 3, "disagree": 0}, "on_each_pair's_order": {"agree": 3, "disagree": 0}, "mean_difference": -11.7, "mean_absolute_difference_as_percent_of_the_mean_size": 3.7, "mean_absolute_difference_in_changes_between_members_as_percent_of_their_mean_size": 2.1}, "HSE06 against r²SCAN+rVV10": {"on_each_member's_sign": {"agree": 3, "disagree": 0}, "on_each_pair's_order": {"agree": 3, "disagree": 0}, "mean_difference": -3.67, "mean_absolute_difference_as_percent_of_the_mean_size": 1.2, "mean_absolute_difference_in_changes_between_members_as_percent_of_their_mean_size": 0.7}}}]}